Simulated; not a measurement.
{"formula": "Cd2P2O7", "space_group": "P-1", "property": "dielectric response", "method": {"name": "r²SCAN perturbation theory, at 0 K", "program": "dft", "known_error": "In our tests against measurements, in r²SCAN, electronic permittivities of main-group and closed-shell compounds were typically 4% too high (65 crystals), and static ones under 20 were 4% off (85, mostly measured at room temperature)."}, "notes": ["The indices and the reflectance, at normal incidence, hold well below the gap and above the vibrations, and the polarisability is by Clausius and Mossotti's relation. A single permittivity is a mean over directions, and the single index and the reflectance follow from the mean electronic permittivity. The principal indices are listed lowest first, and the birefringence is their spread.", "Tensors have x along a and y in the plane of a and b, and a Born tensor is that of the atom at its site's listed position, with a row for each direction of the field. An element's sites are numbered in the structure's order.", "The listed frequencies are harmonic, at Γ and transverse, with each degenerate set given once. Stability away from Γ wasn't calculated.", "The remaining notes are on the crystal's structure and ground state.", "The gap in r²SCAN is typically 20 to 30% too narrow, by our tests."], "values": {"static_permittivity": 8.89, "electronic_permittivity": 3.07, "ionic_permittivity": 5.83, "refractive_index": 1.75, "principal_refractive_indices": [1.735, 1.756, 1.762], "birefringence": 0.027, "reflectance_below_the_gap": 0.075, "electronic_polarisability_Å3_per_formula_unit": 13.1, "static_permittivity_tensor": [[8.46, 0.61, 0.43], [0.61, 8.76, 1.33], [0.43, 1.33, 9.45]], "electronic_permittivity_tensor": [[3.09, -0.01, 0], [-0.01, 3.1, -0.02], [0, -0.02, 3.01]], "born_charges_e": [{"site": "Cd1", "mean": 2.52, "tensor": [[2.58, -0.02, 0.05], [0.09, 2.56, 0.11], [0.03, 0.09, 2.42]]}, {"site": "Cd2", "mean": 2.57, "tensor": [[2.64, -0.04, -0.03], [-0.01, 2.67, -0.19], [0, -0.03, 2.4]]}, {"site": "P1", "mean": 3.6, "tensor": [[3.64, -0.14, 0.36], [0.03, 3.56, -0.14], [-0.16, -0.25, 3.61]]}, {"site": "P2", "mean": 3.58, "tensor": [[3.49, 0.26, -0.39], [-0.26, 3.66, 0.23], [0.15, -0.17, 3.59]]}, {"site": "O1", "mean": -1.75, "tensor": [[-1.34, 0.19, 0.19], [0.21, -2.18, -0.31], [0.26, -0.3, -1.72]]}, {"site": "O2", "mean": -1.75, "tensor": [[-2.06, -0.44, -0.01], [-0.54, -2.09, -0.07], [0.13, -0.02, -1.12]]}, {"site": "O3", "mean": -1.67, "tensor": [[-2.26, -0.5, -0.14], [-0.33, -1.59, -0.17], [-0.31, -0.27, -1.15]]}, {"site": "O4", "mean": -1.75, "tensor": [[-1.12, 0.16, 0.08], [0.24, -2.47, -0.35], [-0.04, -0.1, -1.67]]}, {"site": "O5", "mean": -1.74, "tensor": [[-2.3, 0.36, -0.48], [0.35, -1.43, 0.35], [-0.48, 0.33, -1.49]]}, {"site": "O6", "mean": -1.72, "tensor": [[-2.02, 0.07, 0.46], [0.12, -1.26, -0.27], [0.5, -0.21, -1.89]]}, {"site": "O7", "mean": -1.89, "tensor": [[-1.25, 0.1, -0.1], [0.1, -1.43, 0.82], [-0.08, 0.92, -2.99]]}], "infrared_active_frequencies_cm-1": [61, 94, 116, 135, 151, 159, 180, 191, 223, 234, 272, 279, 349, 358, 404, 429, 480, 513, 534, 542, 558, 596, 714, 914, 997, 1022, 1058, 1083, 1101, 1146], "permittivity_that_each_adds": [0.24, 0.82, 0.32, 0.76, 0.61, 0.97, 0.4, 0.08, 0.09, 0.1, 0.16, 0.06, 0.0, 0.01, 0.02, 0.03, 0.04, 0.21, 0.12, 0.07, 0.06, 0.02, 0.03, 0.17, 0.02, 0.02, 0.16, 0.05, 0.13, 0.04], "other_optical_frequencies_cm-1": [62, 77, 83, 96, 105, 110, 137, 155, 158, 177, 205, 233, 249, 274, 292, 337, 377, 379, 433, 473, 501, 534, 553, 576, 600, 732, 907, 993, 1023, 1060, 1080, 1140, 1142], "highest_polar_longitudinal_frequency_cm-1": 1211}, "structure": {"cell": {"a": 6.623, "b": 6.655, "c": 6.799, "alpha": 84.23, "beta": 64.85, "gamma": 82.2}, "sites": [["Cd", "2i", 0.1182, 0.1616, 0.2511], ["Cd", "2i", 0.2746, 0.3606, 0.6613], ["P", "2i", 0.2369, 0.6598, 0.2451], ["P", "2i", 0.3616, 0.8649, 0.8096], ["O", "2i", 0.0712, 0.8355, 0.3643], ["O", "2i", 0.1008, 0.5059, 0.2157], ["O", "2i", 0.2108, 0.7432, 0.7653], ["O", "2i", 0.2578, 0.0797, 0.8855], ["O", "2i", 0.3925, 0.568, 0.3492], ["O", "2i", 0.4006, 0.1377, 0.3676], ["O", "2i", 0.4035, 0.7476, 0.0137]], "relaxed_in": "r²SCAN", "starting_structure": "a calculated one from the Materials Project"}, "ground_state": {"method": "r²SCAN", "program": "dft", "energy_above_hull_meV_per_atom": 0, "magnetic_order": "none"}, "notes_on_the_results": {"notes": ["Of the 5.83 that the ions add to the mean permittivity, 0.97 comes from the vibration at 159 cm⁻¹ (kinetic energy 53% O and 38% Cd), 0.82 from that at 94 cm⁻¹ (83% Cd and 12% O) and 0.76 from that at 135 cm⁻¹ (58% O, 32% Cd and 11% P). The lowest vibration that adds 0.1 or more is at 61 cm⁻¹ (78% Cd and 18% O), and adds 0.24. The polar vibrations' mean frequency, weighted by what each adds and taken over inverse squares, is 136 cm⁻¹.", "The lowest optical vibration's kinetic energy is 78% Cd and 18% O, and the highest one's 58% O and 42% P.", "The structure's symmetry forbids piezoelectricity."]}, "run_times": {"this_property": ["r²SCAN DFPT Γ-point phonons, permittivity and Born charges with their ground state (22 atoms, 36 k-points, further k-points of its own for the field's response): 69 s on 16 vCPUs (AMD EPYC)."]}}